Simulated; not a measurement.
{"formula": "DyCuSn", "space_group": "P6_3mc", "property": "Bader charges", "method": {"name": "r²SCAN, with Bader's analysis of the density", "program": "our DFT code", "known_error": "In our tests on ten compounds of lanthanides with 4f in the core, our DFT code's charge on the lanthanide was 0.03 to 0.08 e higher than VASP's, and no other element's differed by more."}, "notes": ["A Bader charge is not an oxidation state: in a salt it's usually smaller, and in an alloy it also counts how the atoms share the space.", "Our own script averages the atoms' charges, and gives any maximum of the density on a bond between two like atoms of a non-metal or metalloid to those atoms.", "Electrons between the atoms, as in an electride, count as an atom's unless the density has a maximum there.", "The values leave out spin–orbit coupling.", "The remaining notes are on the crystal's structure and ground state.", "Dy is calculated as trivalent, with its 4f electrons held in the core, so their moment and levels are left out. Its PAW file is pslibrary's, regenerated with an added f projector that was set by agreement with VASP.", "The ground state's values with spin–orbit coupling are our DFT code's without it, plus the changes that VASP finds in r²SCAN, since our DFT code can't add it with our PAW files that hold 4f electrons in the core."], "structure": {"cell": {"a": 4.503, "c": 7.277}, "sites": [["Dy", "2a", 0, 0, 0], ["Cu", "2b", "1/3", "2/3", 0.1739], ["Sn", "2b", "1/3", "2/3", 0.7693]], "relaxed_in": "r²SCAN", "starting_structure": "a calculated one from the Materials Project"}, "values": {"mean_charges_e": {"Dy": 1.51, "Cu": -0.61, "Sn": -0.91}, "mean_basin_volumes_Å3": {"Dy": 17.4, "Cu": 18.1, "Sn": 28.4}}, "ground_state": {"method": "r²SCAN", "program": "our DFT code", "energy_above_hull_meV_per_atom": 0, "magnetic_order_without_4f_moments": "none"}, "run_times": {"this_property": ["Our DFT code, r²SCAN single point with Bader charges (6 atoms, 847 k-points): 34 s on 4 vCPUs (AMD EPYC)."]}}